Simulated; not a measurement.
{"formula": "LiGaAs2O7", "space_group": "C2", "property": "dielectric response", "method": {"name": "r²SCAN perturbation theory, at 0 K", "program": "dft", "known_error": "In our tests against measurements, in r²SCAN, electronic permittivities of main-group and closed-shell compounds were typically 4% too high (65 crystals)."}, "notes": ["The indices and the reflectance, at normal incidence, hold well below the gap and above the vibrations, and the polarisability is by Clausius and Mossotti's relation. A single permittivity is a mean over directions, and the single index and the reflectance follow from the mean electronic permittivity. The principal indices are listed lowest first, and the birefringence is their spread.", "Tensors have x along a and y in the plane of a and b, and a Born tensor is that of the atom at its site's listed position, with a row for each direction of the field. An element's sites are numbered in the structure's order.", "The listed frequencies are harmonic, at Γ and transverse, with each degenerate set given once. Stability away from Γ wasn't calculated.", "The remaining notes are on the crystal's structure and ground state.", "The gap in r²SCAN is typically 20 to 30% too narrow, by our tests."], "caution": "Some of these results are doubtful; see the notes after them.", "structure": {"cell": {"a": 6.654, "b": 8.191, "c": 4.703, "beta": 104.17}, "sites": [["Li", "2a", 0, 0, 0], ["Ga", "2a", 0, 0.3752, 0], ["As", "4c", 0.2151, 0.7152, 0.4065], ["O", "2b", 0, 0.8014, 0.5], ["O", "4c", 0.1067, 0.1946, 0.2736], ["O", "4c", 0.1631, 0.5308, 0.2633], ["O", "4c", 0.25, 0.3578, 0.8336]], "relaxed_in": "r²SCAN", "starting_structure": "a calculated one from the Materials Project"}, "values": {"static_permittivity": null, "electronic_permittivity": 3.25, "ionic_permittivity": null, "refractive_index": 1.8, "principal_refractive_indices": [1.794, 1.798, 1.815], "birefringence": 0.021, "reflectance_below_the_gap": 0.082, "electronic_polarisability_Å3_per_formula_unit": 12.7, "static_permittivity_tensor": null, "electronic_permittivity_tensor": [[3.27, 0, -0.03], [0, 3.22, 0], [-0.03, 0, 3.26]], "born_charges_e": [{"site": "Li", "mean": 1.2, "tensor": [[1.08, 0, 0.09], [0, 1.29, 0], [0.17, 0, 1.22]]}, {"site": "Ga", "mean": 3.66, "tensor": [[3.49, 0, 0.19], [0, 3.56, 0], [-0.22, 0, 3.95]]}, {"site": "As", "mean": 3.8, "tensor": [[4.25, -0.1, -0.19], [0.33, 3.63, 0.29], [0.01, 0.26, 3.52]]}, {"site": "O1", "mean": -1.87, "tensor": [[-3.29, 0, 0.64], [0, -1.15, 0], [0.61, 0, -1.18]]}, {"site": "O2", "mean": -1.78, "tensor": [[-1.68, 0.06, -0.55], [0.13, -1.44, 0.22], [-0.44, 0.24, -2.22]]}, {"site": "O3", "mean": -1.78, "tensor": [[-1.27, -0.28, -0.19], [-0.37, -2.46, -0.71], [-0.22, -0.78, -1.62]]}, {"site": "O4", "mean": -1.73, "tensor": [[-1.93, 0.3, 0.46], [0.33, -1.58, -0.41], [0.37, -0.43, -1.67]]}], "infrared_active_frequencies_cm-1": [36, 107, 146, 183, 197, 204, 205, 219, 262, 281, 298, 305, 337, 354, 372, 374, 380, 408, 442, 442, 493, 495, 550, 783, 820, 830, 865, 879, 931, 951], "permittivity_that_each_adds": null, "other_optical_frequencies_cm-1": [], "highest_polar_longitudinal_frequency_cm-1": 1013}, "ground_state": {"method": "r²SCAN", "program": "dft", "energy_above_hull_meV_per_atom": 0, "magnetic_order": "none"}, "notes_on_the_results": {"notes": ["The static permittivity is too unsure to count as a result. A polar vibration, at 36 cm⁻¹, is too near zero to tell whether the crystal would distort, since for such a vibration a real frequency under 40 cm⁻¹ can't be told from an imaginary one. As calculated, the static permittivity would be 7.43 along b, and from 9.19 to 47.7 in the plane of a and c, with a mean of 21.4. The polar vibrations' mean frequency, weighted by what each adds and taken over inverse squares, is only roughly 45 cm⁻¹.", "The lowest optical vibration's kinetic energy is 51% O and 42% Li, and the highest one's 93% O.", "The stiffness against its softest strain is too small, or too uncertain, to tell whether the structure is mechanically stable."]}, "run_times": {"this_property": ["r²SCAN DFPT Γ-point phonons, permittivity and Born charges with their ground state (11 atoms, 80 k-points, further k-points of its own for the field's response): 22 s on 16 vCPUs (AMD EPYC)."]}}